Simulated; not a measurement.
{"formula": "K2LaBiTe4", "space_group": "P2/m", "property": "lattice thermal conductivity", "of": {"temperature_K": 300}, "method": {"name": "the phonons' Boltzmann equation with three-phonon, four-phonon and isotope scattering, and wave-like tunnelling between branches, on forces from r²SCAN+rVV10", "program": "The DFT code, phono3py 4.13 and FourPhonon 1.3, with our own scripts for the force constants", "known_error": "In our test of r²SCAN near 300 K on 44 crystals that are bonded in three dimensions, it lay typically 13% above single crystals' measured values and 50% above polycrystals', and one in ten was off by a factor of 2."}, "notes": ["The crystal is taken as perfectly ordered, and any mixing of its elements on one kind of site, as in a solid solution, would usually lower the conductivity, and greatly if their masses differ widely.", "The conductivity is a mean over directions, for the perfect lattice as it is at 0 K, whether or not that survives to this temperature.", "The force constants were fitted to the forces in 178 randomly displaced supercells, with Born charges found by perturbation theory with r²SCAN.", "The strongest bonds set the cubic forces' share, which says little of a loosely held atom.", "The carriers' medians are weighted by the heat that each mode carries, and that of the free path needn't be the product of the other two. These medians follow whichever modes still carry the heat, so more scattering can raise them.", "Branches are counted from the lowest at each wavevector.", "The phonons' mesh has 1,377 wavevectors, and a listed mode's share of the heat is that of all its equivalent wavevectors together. The modes nearest Γ also stand for the longer waves that the mesh misses, so their shares, and those of the lowest frequencies, depend on the mesh.", "Tunnelling between branches is in the conductivity, and is left out of the shares of the heat and of the medians.", "An element's sites are numbered in the order in which the structure lists them.", "Wavevectors q are in the reciprocal axes of the conventional cell.", "The vibrations are calculated without spin–orbit coupling, which can shift them with such heavy atoms.", "The remaining notes are on the crystal's structure and ground state.", "Without spin–orbit coupling, the gap in r²SCAN+rVV10 of a compound of Pb, Bi or Po can be far wider than the real one, as it is in PbTe and Bi₂Te₃.", "With spin–orbit coupling a gap in r²SCAN+rVV10 is usually too narrow, so it needn't be nearer the real one than the gap without."], "structure": {"cell": {"a": 8.001, "b": 4.612, "c": 8.545, "beta": 108.18}, "sites": [["K", "1a", 0, 0, 0], ["K", "1e", 0.5, 0.5, 0], ["La", "1f", 0, 0.5, 0.5], ["Bi", "1g", 0.5, 0, 0.5], ["Te", "2m", 0.2456, 0, 0.7196], ["Te", "2n", 0.267, 0.5, 0.2833]], "relaxed_in": "r²SCAN+rVV10", "starting_structure": "a calculated one from the Alexandria database"}, "values": {"conductivity_W_per_m_K": 1.4, "conductivity_by_axis_W_per_m_K": {"a": 1.4, "b": 1.8, "c": 1.1}, "principal_conductivities_W_per_m_K": [1.0, 1.4, 1.8], "isotopically_pure_conductivity_W_per_m_K": 1.4, "conductivity_in_100_nm_grains_W_per_m_K": 1.2, "conductivity_by_axis_within_one_100_nm_grain_W_per_m_K": {"a": 1.1, "b": 1.5, "c": 0.87}, "frequency_below_which_heat_is_carried_in_100_nm_grains_cm-1": {"50%": 40, "90%": 98}, "percent_of_heat_by_the_lowest_three_branches_in_100_nm_grains": 55, "lattice_thermal_diffusivity_mm2_per_s": 1.3, "isochoric_heat_capacity_MJ_per_m3_K": 1.09, "heat_carriers": {"median_free_path_nm": 14, "median_speed_km_per_s": 1.4, "median_lifetime_ps": 9.8, "percent_of_heat_capacity_that_carries_half_the_heat": 3.1}, "frequency_below_which_heat_is_carried_cm-1": {"50%": 34, "90%": 93}, "percent_of_heat_by_frequency_cm-1": {"0 to 20": 23, "20 to 40": 36, "40 to 60": 18, "60 to 80": 6, "80 to 100": 10, "100 to 120": 4, "over 120": 3}, "percent_of_heat_by_branch": {"1": 28, "2": 18, "3": 17, "4": 6, "5": 7, "6": 3, "7 to 24": 21}, "modes_that_carry_the_most_heat": [{"branch": 3, "at": "q = (1/9, 0, 0)", "equivalent_wavevectors": 2, "frequency_cm-1": 15, "speed_km_per_s": 3.0, "lifetime_ps": 74, "percent_of_heat": 2.0}, {"branch": 1, "at": "q = (0, 1/17, 1/9)", "equivalent_wavevectors": 4, "frequency_cm-1": 10, "speed_km_per_s": 1.6, "lifetime_ps": 140, "percent_of_heat": 1.8}, {"branch": 1, "at": "q = (1/9, 0, −1/9)", "equivalent_wavevectors": 2, "frequency_cm-1": 8, "speed_km_per_s": 1.5, "lifetime_ps": 280, "percent_of_heat": 1.8}, {"branch": 3, "at": "q = (0, 0, 1/9)", "equivalent_wavevectors": 2, "frequency_cm-1": 13, "speed_km_per_s": 2.7, "lifetime_ps": 68, "percent_of_heat": 1.4}, {"branch": 1, "at": "q = (0, 1/17, 0)", "equivalent_wavevectors": 2, "frequency_cm-1": 6, "speed_km_per_s": 1.4, "lifetime_ps": 180, "percent_of_heat": 1.0}, {"branch": 2, "at": "q = (1/9, 0, −1/9)", "equivalent_wavevectors": 2, "frequency_cm-1": 8, "speed_km_per_s": 1.4, "lifetime_ps": 160, "percent_of_heat": 0.9}, {"branch": 3, "at": "q = (0, 1/17, 0)", "equivalent_wavevectors": 2, "frequency_cm-1": 14, "speed_km_per_s": 3.2, "lifetime_ps": 32, "percent_of_heat": 0.9}, {"branch": 3, "at": "q = (1/9, 1/17, −1/9)", "equivalent_wavevectors": 4, "frequency_cm-1": 22, "speed_km_per_s": 3.1, "lifetime_ps": 18, "percent_of_heat": 0.8}], "heat_capacity_weighted_anharmonic_linewidth_percent_of_frequency": 2.7, "cubic_forces_at_classical_thermal_displacements_percent_of_harmonic": 23, "four_phonon_percent_of_heat_carrying_phonons_scattering": 11, "tunnelling_percent_of_conductivity": 10}, "ground_state": {"method": "r²SCAN+rVV10", "program": "dft", "energy_above_hull_meV_per_atom": 11, "magnetic_order": "none"}, "notes_on_the_results": {"notes": ["The direction of the lowest principal value lies 3° from the normal to a and b.", "The conductivity would be 13% higher without four-phonon scattering, and 1% lower in the relaxation-time approximation.", "Our own correction for the longest sound waves, which phono3py's mesh samples poorly, gives 7% of the conductivity.", "The grains' walls are taken to scatter every phonon. The conductivity in grains includes 0.14 W/(m K) of tunnelling, which was calculated again with the walls' scattering added to the modes' widths. The values by axis within one grain include tunnelling.", "Tunnelling isn't calculated again for the mean values without four-phonon scattering and with one isotope of each element, but is held at 0.14 W/(m K).", "By the fitted force constants, the lowest optical mode at Γ is 35 cm⁻¹, moving the atoms mostly along b, with 48% of its kinetic energy on Bi, 29% on Te (24% on Te1) and 18% on La; and the lowest mode of the waves that double the cell, at q = (0, 0, 1/2), is 26 cm⁻¹, moving the atoms mostly along b, with 64% of its kinetic energy on Bi and 31% on Te (20% on Te2 and 11% on Te1). Under 40 cm⁻¹ the fit can be off by tens of cm⁻¹, and can hide a weak instability. A mode can be low because its atoms are heavy, so these shares needn't show which atom is held most loosely.", "A separate calculation of its harmonic spectrum, by frozen waves, found no imaginary mode at its own wavevectors."]}, "run_times": {"this_property": ["Drawing of randomly displaced supercells: 2 s on 4 vCPUs (Intel Xeon).", "r²SCAN+rVV10 single point, 102 runs: from 7 s (40 atoms, 4 k-points) to 52 s (40 atoms, 9 k-points) on 16 vCPUs, summing to 33 min.", "r²SCAN+rVV10 single point, 80 runs: from 33 s (32 atoms, 4 k-points) to 52 s (24 atoms, 2×2×2 k-mesh) on 4 vCPUs (Intel Xeon), summing to 56 min.", "r²SCAN DFPT permittivity and Born charges with their ground state (8 atoms, 54 k-points, further k-points of its own for the field's response): 58 s on 16 vCPUs (Intel Xeon).", "phono3py and FourPhonon, phonon Boltzmann transport with three-phonon scattering and randomly sampled four-phonon processes, after a fit of force constants to given forces (8 atoms, 1,377 three-phonon q-points): 4.8 min on 16 vCPUs (AMD EPYC).", "Together these used 14 vCPU-hours."]}}